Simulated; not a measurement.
{"formula": "MgF2", "space_group": "P4_2/mnm", "property": "point defect", "of": {"defect": "S on F's site"}, "method": {"name": "HSE06 supercell at one k-point, with the atoms held where r²SCAN left them after a search in PBEsol, and corrected for its size", "program": "VASP 6.6.1, with our DFT code for the band gap and the permittivities, and pydefect 0.10.1 for the correction", "known_error": "Only two deep acceptors' levels were checked, which were 0.06 and 0.13 eV deeper than measured."}, "notes": ["Charges from +3 to −1 were calculated, in a supercell of 78 atoms whose images lie 9.7 Å apart. There, at one mean-value k-point, away from Γ, VASP relaxed 19 defect structures with PBEsol, and then, with r²SCAN, the best at each charge that the defect held. A relaxation stops, often at its first step in the second functional, once it is predicted to gain under 4 meV more in the first or 8 meV in the second, and that gain is counted. One that runs out of steps may have up to 50 meV left. The size correction (after Kumagai and Oba) uses a static permittivity of 4.6 to 5.4 by axis.", "The remaining notes are on the crystal's structure and ground state.", "The gap of a halide in r²SCAN is typically 25 to 35% too narrow, by our tests."], "caution": "Some of these results are doubtful; see the notes after them.", "structure": {"cell": {"a": 4.622, "c": 3.046}, "sites": [["Mg", "2a", 0, 0, 0], ["F", "4f", 0.303, 0.303, 0]], "relaxed_in": "r²SCAN", "starting_structure": "a calculated one from the Materials Project"}, "values": {"host_band_gap_eV": 9.47, "stable_charges": [3, 1, 0, -1], "further_charges_may_be_stable": true, "transition_levels": [{"charges": "+3/+1", "above_valence_band_eV": 2.66, "below_conduction_band_eV": 6.81}, {"charges": "+1/0", "above_valence_band_eV": 3.06, "below_conduction_band_eV": 6.41}, {"charges": "0/-1", "above_valence_band_eV": 5.65, "below_conduction_band_eV": 3.82}]}, "ground_state": {"method": "r²SCAN", "program": "our DFT code", "energy_above_hull_meV_per_atom": 0, "magnetic_order": "none"}, "notes_on_the_results": {"notes": ["VASP then ran HSE06 on five of the defect's structures and on the perfect cell, with the atoms held. Those are the states that were stable in r²SCAN or might become so, and the hybrid hasn't tested any other charge. The valence-band top is the perfect cell's highest level, moved by r²SCAN's step from its k-point to the true top, and the gap of 9.5 eV is HSE06's by our DFT code.", "As the Fermi level rises through the gap, the defect's charge goes from +3 to +1, then 0, then −1. (+3/+1) lies 2.66 eV above the valence-band top and 6.81 eV below the conduction-band bottom. It takes more than one electron at once (negative U), and there the charge +2 lies 0.43 eV higher. (+1/0) lies 3.06 eV above the valence-band top and 6.41 eV below the conduction-band bottom. (0/−1) lies 5.65 eV above the valence-band top and 3.82 eV below the conduction-band bottom.", "Counting from the valence-band top, the study from r²SCAN's energies, in the same gap, has (+3/+1) at 2.46 eV; (+1/0) at 3.12 eV; (0/−1) at 5.68 eV.", "At a charge of −1, it has 4 Mg at 2.27 to 2.67 Å, where F had 3 Mg at 1.99 Å, and lies 0.7 Å off the site. At a charge of 0, with one unpaired electron and 87% of the atoms' spin on one S, it has 3 Mg at 2.27 to 2.33 Å, where F had 3 Mg at 1.99 Å. At a charge of +1, with two unpaired electrons and 82% of the atoms' spin on one S, it has 3 Mg at 2.31 to 2.48 Å and 4 F at 2.77 to 2.79 Å, where F had 3 Mg at 1.99 Å and 4 F at 2.81 Å. At a charge of +3, it has 3 F at 1.66 to 1.96 Å, where F had 3 Mg at 1.99 Å (of which 3 Mg are now 2.79 to 3.49 Å away), and lies 1.5 Å off the site, and one Mg atom has moved 2.4 Å away from the defect's site.", "No charge more positive than +3 was calculated, though it may reach one, so a level may be missing. Each charge's spin was chosen at a k-point that splits degenerate levels, and in PBEsol unless another came close there, so a higher one may be the true one. Only the nearest neighbours are listed, so longer bonds may be left out.", "HSE06 often makes so wide a gap too narrow, by a few tenths of an eV or, in the widest, by over 2 eV, so levels may lie further from one edge or both than is given, and one just inside the true gap may be missed.", "The remaining notes are on the crystal's structure and ground state.", "The crystal's relaxation began in space group Pnnm with 6 atoms in the primitive cell, and ended within 0.03 Å of the higher symmetry of space group P4_2/mnm."]}, "run_times": {"this_property": ["Our DFT code, r²SCAN single point (6 atoms, 128 k-points): 4 s on 4 vCPUs (AMD EPYC).", "Our DFT code, HSE06 single point with band energies (6 atoms, 108 k-points, bands at 2 k-points): 10 s on 16 vCPUs (AMD EPYC).", "Our DFT code, r²SCAN single point with band energies (6 atoms, 490 k-points, bands at 4 k-points): 8 s on 4 vCPUs (AMD EPYC).", "Our DFT code, r²SCAN DFPT Γ-point phonons, permittivity and Born charges with their ground state (6 atoms, 128 k-points, further k-points of its own for the field's response): 13 s on 4 vCPUs (AMD EPYC).", "pydefect, finite-size charge corrections, 24 runs: 2 to 3 s each on 4 vCPUs, summing to 56 s.", "Its runs, timed or not, include those on the perfect crystal, and the semilocal search for the defect's structures."]}}